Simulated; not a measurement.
{"formula": "Ti2Ir3Ga2", "space_group": "R-3m", "property": "Mössbauer parameters", "of": {"nucleus": "193Ir"}, "method": {"name": "r²SCAN", "program": "dft", "known_error": "These runs use's own PAW data, which differ from the ground state's."}, "notes": ["Spin–orbit coupling is left out, which can move the gradients at and beside Ir. In our tests it moved some heavy elements' by next to nothing, and Bi's in Bi₂Se₃ by over half."], "structure": {"cell": {"a": 4.325, "c": 20.324}, "sites": [["Ti", "6c", 0, 0, 0.3848], ["Ir", "3a", 0, 0, 0], ["Ir", "6c", 0, 0, 0.2544], ["Ga", "6c", 0, 0, 0.1295]], "relaxed_in": "r²SCAN", "starting_structure": "a calculated one from the Alexandria database"}, "values": {"sites": {"Ir1": {"isomer_shift_mm_per_s": 0.13, "quadrupole_splitting_mm_per_s": 0.61, "Vzz_1e21_V_per_m2": 3.92, "asymmetry": 0, "Vzz_axis": "along c (towards a neighbouring Ga)"}, "Ir2": {"isomer_shift_mm_per_s": 0.91, "quadrupole_splitting_mm_per_s": 1.24, "Vzz_1e21_V_per_m2": 8.01, "asymmetry": 0, "Vzz_axis": "along c (along its bonds to Ga and Ti)"}}, "mean_isomer_shift_mm_per_s": 0.65}, "ground_state": {"method": "r²SCAN", "program": "dft", "energy_above_hull_meV_per_atom": 86, "magnetic_order": "none"}, "notes_on_the_results": {"notes": ["The parameters are for atoms at rest. Velocities are for the γ ray of 73 keV. The splitting has the sign of eQVzz, for the ground level's tabulated quadrupole moment Q of +751 mb (Stone, IAEA, INDC(NDS)-0833, 2021). A site's number counts its element's sites in the structure's order.", "By Löwdin's projections in the DFT code, Ir1's d orbitals hold 8.02 electrons, and dxy + dx²−y² − (dxz + dyz)/2 − dz² is +0.01, with z along the axis of Vzz; Ir2's d orbitals hold 8.05 electrons, and dxy + dx²−y² − (dxz + dyz)/2 − dz² is +0.03, with z along the axis of Vzz. These counts move charge from anions to cations, so they compare only between sites with like neighbours, and to about 0.03 electron. A positive imbalance makes Vzz more positive, but uneven p orbitals, which aren't counted, often outweigh it.", "The isomer shift is against Ir metal, from the density at the nucleus by a straight line that is fitted to the measured shifts of 7 sites. So few sites make the known error itself unsure, and five of them are complex ions, which we calculated in salts of our own choice."]}, "run_times": {"this_property": ["r²SCAN single point with electric field gradients (7 atoms, 4,000 k-points): 50 s on 4 vCPUs (Intel Xeon).", "r²SCAN single point with electric field gradients on a coarser k-mesh as a check (7 atoms, 2,048 k-points): 14 s on 4 vCPUs (AMD EPYC).", "r²SCAN single point (7 atoms, 864 k-points): 27 s on 4 vCPUs (Intel Xeon).", "Together these used 6.1 vCPU-minutes."]}}